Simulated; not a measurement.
{"formula": "Mg5Au", "space_group": "P-62m", "property": "Mössbauer parameters", "of": {"nucleus": "197Au"}, "method": {"name": "r²SCAN", "program": "dft", "known_error": "Those of linear gold(I) were 11 to 38% too small, and those of square-planar gold(III) up to 1.9 mm/s off, most of all where the measured one is near zero."}, "notes": ["Spin–orbit coupling is left out, which can move the gradients at and beside Au. In our tests it moved some heavy elements' by next to nothing, and Bi's in Bi₂Se₃ by over half.", "The line was fitted to shifts from −1.47 to +2.45 mm/s, so one outside that range may be further off."], "structure": {"cell": {"a": 5.314, "c": 4.87}, "sites": [["Mg", "2c", "1/3", "2/3", 0], ["Mg", "3g", 0.3164, 0, 0.5], ["Au", "1a", 0, 0, 0]], "relaxed_in": "r²SCAN", "starting_structure": "a calculated one from the Open Quantum Materials Database"}, "values": {"sites": {"Au": {"isomer_shift_mm_per_s": null, "quadrupole_splitting_mm_per_s": -0.46, "Vzz_1e21_V_per_m2": -4.33, "asymmetry": 0, "Vzz_axis": "along c"}}}, "ground_state": {"method": "r²SCAN", "program": "dft", "energy_above_hull_meV_per_atom": 67, "magnetic_order": "none"}, "notes_on_the_results": {"notes": ["The parameters are for atoms at rest. Velocities are for the γ ray of 77.3 keV. The splitting has the sign of eQVzz, for the ground level's tabulated quadrupole moment Q of +547 mb (Stone, IAEA, INDC(NDS)-0833, 2021).", "At Au the isomer shift comes out as +3.60 mm/s.", "By Löwdin's projections in the DFT code, Au's d orbitals hold 9.81 electrons, and dxy + dx²−y² − (dxz + dyz)/2 − dz² is +0.01, with z along the axis of Vzz. These counts move charge from anions to cations, so they compare only between sites with like neighbours, and to about 0.03 electron. A positive imbalance makes Vzz more positive, but uneven p orbitals, which aren't counted, often outweigh it.", "The isomer shift is against a source in Pt, from the density at the nucleus by a straight line that is fitted to the measured shifts of 12 sites. It misses those by nearly a fifth of their range, so the shift isn't given as a value."]}, "run_times": {"this_property": ["r²SCAN single point with electric field gradients (6 atoms, 4,352 k-points): 36 s on 4 vCPUs (Intel Xeon).", "r²SCAN single point with electric field gradients on a coarser k-mesh as a check (6 atoms, 1,872 k-points): 14 s on 4 vCPUs (Intel Xeon).", "r²SCAN single point (6 atoms, 10×10×10 k-mesh): 13 s on 4 vCPUs (AMD EPYC).", "Together these used 4.2 vCPU-minutes."]}}